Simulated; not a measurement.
{"formula": "MnGeAs2", "space_group": "I-42d", "property": "the band gap in LAK, TASK, mTASK or HLE17, semilocal stand-ins for a hybrid", "method": {"name": "a meta-GGA made for gaps, starting from the crystal as relaxed in r²SCAN", "program": "VASP 6.6.1", "settings": {"functional": "LAK"}, "run_in": "LAK", "in_general": "Each meta-GGA is self-consistent on the ground state's structure and magnetic order, without spin–orbit coupling. Against measured gaps, our mean signed errors for s–p semiconductors and for insulators over 4.5 eV were: TASK +0.1 and −0.5 eV, mTASK +0.4 and +0.5, LAK −0.2 and −2.4, HLE17 −0.3 and −1.7, and r²SCAN −0.6 and −2.5. All were low for oxides with empty d shells, and TASK averaged −0.7 in oxides and fluorides. VASP gives the levels, and our own scripts find the band edges. Any check in GPAW calls Libxc through a wrapper of our own for LAK and HLE17, and makes some of its PAW files afresh."}, "structure": {"cell": {"a": 5.823, "c": 11.066}, "sites": [["Mn", "4a", 0, 0, 0], ["Ge", "4b", 0, 0, 0.5], ["As", "8d", 0.2619, 0.25, 0.125]], "relaxed_in": "r²SCAN", "starting_structure": "a calculated one from the Alexandria database"}, "values": {"band_gap_in_LAK_in_eV": 1.29, "excess_of_the_least_direct_gap_over_the_band_gap_in_LAK_in_eV": 0.35}, "notes_on_the_results": {"notes": ["Band gap in LAK, by VASP, on the structure and in the magnetic order that r²SCAN gave: 1.29 eV, indirect, from Γ to the zone-boundary point k = (0, 0, 1). The least direct gap is 1.64 eV, at a point near k = (0, 0, 0.15). Here k is in the reciprocal axes of the conventional cell.", "Band gap in r²SCAN itself, by our DFT code in the ground state: 1.08 eV, indirect, from Γ to the zone-boundary point k = (0, 0, 1).", "Moments within atomic spheres in LAK: Mn 4.13 μB (r²SCAN has 4.09)."]}, "run_times": {"this_calculation": ["VASP, LAK ground state and band-edge search, including its r²SCAN start (8 atoms, 75 k-points, spin-polarised): 7.1 min on 16 vCPUs (AMD EPYC)."]}}